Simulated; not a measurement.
{"formula": "Ba2Cu(BO3)2", "space_group": "C2/m", "property": "lattice thermal conductivity", "of": {"temperature_K": 600}, "method": {"name": "the phonons' Boltzmann equation with three-phonon, four-phonon and isotope scattering but none by spins, and wave-like tunnelling between branches, on forces from r²SCAN", "program": "The DFT code, phono3py 4.13 and FourPhonon 1.3, with our own scripts for the force constants", "known_error": "In our test of r²SCAN near 300 K on 7 crystals with such strongly damped phonons, it was typically a factor of 1.4 from the measured value, and mostly too low. None of those was a metal or a magnet, or held hydrogen."}, "notes": ["The crystal is taken as perfectly ordered, and any mixing of its elements on one kind of site, as in a solid solution, would usually lower the conductivity, and greatly if their masses differ widely.", "The conductivity is a mean over directions, for the perfect lattice as it is at 0 K, whether or not that survives to this temperature.", "The force constants were fitted to the forces in 64 randomly displaced supercells, with Born charges found by perturbation theory with PBEsol+U, on the crystal as relaxed in that, with a U of 7 eV on Cu.", "The strongest bonds set the cubic forces' share, which says little of a loosely held atom.", "The carriers' medians are weighted by the heat that each mode carries, and that of the free path needn't be the product of the other two. These medians follow whichever modes still carry the heat, so more scattering can raise them.", "The carriers' speed along a direction is only its part that way, and the figures that name no direction are of the mean.", "Branches are counted from the lowest at each wavevector.", "The phonons' mesh has 810 wavevectors, and a listed mode's share of the heat is that of all its equivalent wavevectors together. The modes nearest Γ also stand for the longer waves that the mesh misses, so their shares, and those of the lowest frequencies, depend on the mesh. The four-phonon rates are sampled at random, so the lifetime and share of a mode that is scattered mostly that way can be far off.", "Tunnelling between branches is in the conductivity, and is left out of the shares of the heat and of the medians.", "An element's sites are numbered in the order in which the structure lists them.", "The heat capacity and the diffusivity too are the vibrations' alone.", "Wavevectors q are in the reciprocal axes of the conventional cell.", "The remaining notes are on the crystal's structure and ground state.", "r²SCAN can choose the wrong magnetic order, or give one to a crystal that really has none."], "caution": "Some of these results are doubtful; see the notes after them.", "structure": {"cell": {"a": 10.695, "b": 5.044, "c": 6.171, "beta": 115.59}, "sites": [["Ba", "4i", 0.1945, 0, 0.6961], ["Cu", "2a", 0, 0, 0], ["B", "4i", 0.4816, 0, 0.2233], ["O", "4i", 0.3447, 0, 0.1709], ["O", "8j", 0.0561, 0.2644, 0.255]], "relaxed_in": "r²SCAN", "starting_structure": "a calculated one from the Alexandria database"}, "values": {"conductivity_W_per_m_K": 1.7, "conductivity_by_axis_W_per_m_K": {"a": 1.0, "b": 2.5, "c": 1.4}, "principal_conductivities_W_per_m_K": [1.0, 1.6, 2.5], "isotopically_pure_conductivity_W_per_m_K": 1.7, "conductivity_in_100_nm_grains_W_per_m_K": 1.5, "conductivity_by_axis_within_one_100_nm_grain_W_per_m_K": {"a": 0.92, "b": 2.3, "c": 1.2}, "frequency_below_which_heat_is_carried_in_100_nm_grains_cm-1": {"50%": 65, "90%": 239}, "percent_of_heat_by_the_lowest_three_branches_in_100_nm_grains": 58, "lattice_thermal_diffusivity_mm2_per_s": 0.65, "isochoric_heat_capacity_MJ_per_m3_K": 2.65, "heat_carriers": {"median_free_path_nm": 5.0, "median_speed_km_per_s": 2.4, "median_lifetime_ps": 2.2, "percent_of_heat_capacity_that_carries_half_the_heat": 1.6}, "heat_carriers_along_the_best_direction": {"median_speed_km_per_s": 2.5, "median_lifetime_ps": 1.3, "percent_of_heat_capacity_that_carries_half_the_heat": 1.6}, "heat_carriers_along_the_worst_direction": {"median_speed_km_per_s": 1.5, "median_lifetime_ps": 2.9, "percent_of_heat_capacity_that_carries_half_the_heat": 0.63}, "frequency_below_which_heat_is_carried_cm-1": {"50%": 57, "90%": 219}, "percent_of_heat_by_frequency_cm-1": {"0 to 50": 36, "50 to 100": 33, "100 to 150": 11, "150 to 200": 7, "200 to 250": 5, "250 to 300": 1, "300 to 350": 1, "350 to 400": 1, "over 400": 5}, "percent_of_heat_by_branch": {"1": 14, "2": 27, "3": 23, "4": 5, "5": 3, "6": 3, "7 to 33": 25}, "modes_that_carry_the_most_heat": [{"branch": 3, "at": "q = (1/5, 0, 0)", "equivalent_wavevectors": 2, "frequency_cm-1": 31, "speed_km_per_s": 4.6, "lifetime_ps": 16, "percent_of_heat": 2.9}, {"branch": 3, "at": "q = (0, 1/9, 0)", "equivalent_wavevectors": 2, "frequency_cm-1": 51, "speed_km_per_s": 6.1, "lifetime_ps": 7.0, "percent_of_heat": 2.7}, {"branch": 3, "at": "q = (0, 0, 1/9)", "equivalent_wavevectors": 2, "frequency_cm-1": 34, "speed_km_per_s": 5.0, "lifetime_ps": 13, "percent_of_heat": 2.6}, {"branch": 3, "at": "q = (1/5, 1/9, −1/9)", "equivalent_wavevectors": 4, "frequency_cm-1": 55, "speed_km_per_s": 5.5, "lifetime_ps": 3.5, "percent_of_heat": 1.7}, {"branch": 2, "at": "q = (1/5, 1/9, 0)", "equivalent_wavevectors": 4, "frequency_cm-1": 29, "speed_km_per_s": 3.2, "lifetime_ps": 10, "percent_of_heat": 1.7}, {"branch": 2, "at": "q = (0, 1/9, 1/9)", "equivalent_wavevectors": 4, "frequency_cm-1": 32, "speed_km_per_s": 3.2, "lifetime_ps": 10, "percent_of_heat": 1.7}, {"branch": 3, "at": "q = (0, 1/9, 1/9)", "equivalent_wavevectors": 4, "frequency_cm-1": 57, "speed_km_per_s": 5.4, "lifetime_ps": 3.5, "percent_of_heat": 1.7}, {"branch": 2, "at": "q = (0, 0, 1/9)", "equivalent_wavevectors": 2, "frequency_cm-1": 17, "speed_km_per_s": 2.5, "lifetime_ps": 30, "percent_of_heat": 1.6}], "heat_capacity_weighted_anharmonic_linewidth_percent_of_frequency": 6.3, "that_linewidth_without_four_phonon_scattering_percent": 4.1, "cubic_forces_at_classical_thermal_displacements_percent_of_harmonic": 21, "four_phonon_percent_of_heat_carrying_phonons_scattering": 27, "tunnelling_percent_of_conductivity": 21}, "ground_state": {"method": "r²SCAN", "program": "dft", "energy_above_hull_meV_per_atom": 6, "magnetic_order": "antiferromagnetic"}, "notes_on_the_results": {"notes": ["The direction of the lowest principal value lies 9° from a.", "The forces are those of the antiferromagnetic state that was calculated, at 0 K. Its spins then have less symmetry than the crystal, so the fit averages the force constants over their domains, and misses the harmonic forces by 0.6%. Heat that the spins carry is left out, and so is their scattering of phonons. That scattering would lower the lattice's part, above all where the spins are disordered. In our test at 300 K, MnF₂, MnO and MnTe, and NiO and Fe₂O₃ with a U, came out at 0.7 to 1.4 times their measured conductivities, but Cr₂O₃ at 3.4 times.", "The conductivity would be 37% higher without four-phonon scattering, and 1% lower in the relaxation-time approximation.", "Our own correction for the longest sound waves, which phono3py's mesh samples poorly, gives 9% of the conductivity.", "The grains' walls are taken to scatter every phonon. The conductivity in grains includes 0.35 W/(m K) of tunnelling, which was calculated again with the walls' scattering added to the modes' widths. The values by axis within one grain include tunnelling.", "Tunnelling isn't calculated again for the mean values without four-phonon scattering and with one isotope of each element, but is held at 0.35 W/(m K).", "By the fitted force constants, the lowest optical mode at Γ is 85 cm⁻¹, moving the atoms mostly along a, with 74% of its kinetic energy on Ba and 22% on O (13% on O2); and the lowest mode of the waves that double the cell, at the zone-boundary point q = (1, 0, 0), is 45 cm⁻¹, moving the atoms mostly along b, with 76% of its kinetic energy on Ba and 24% on O (17% on O2). A mode can be low because its atoms are heavy, so these shares needn't show which atom is held most loosely.", "At 600 K its phonons are strongly damped. Heat then also shifts their frequencies, which is left out, and can change the value by a third or more.", "A separate calculation of its harmonic spectrum, by frozen waves, found no imaginary mode at its own wavevectors.", "The remaining notes are on the crystal's structure and ground state.", "The crystal lies 6 meV per atom above another structure of this formula, one from the Materials Project in space group Pnma.", "Without a U, the gap in r²SCAN of a compound with moments on an open d shell can be several times too narrow."]}, "run_times": {"this_property": ["Drawing of randomly displaced supercells: 2 s on 4 vCPUs (AMD EPYC).", "r²SCAN single point, 68 runs (spin-polarised): from 12 s (88 atoms, 4 k-points) to 67 s (110 atoms, 12 k-points) on 16 vCPUs (AMD EPYC), summing to 39 min.", "PBEsol+U single point, 4 runs (22 atoms, spin-polarised): from 9 s (18 k-points, light settings) to 16 s (36 k-points) on 4 vCPUs (AMD EPYC), summing to 50 s.", "PBEsol+U single point (22 atoms, 144 k-points, spin-polarised): 20 s on 16 vCPUs (AMD EPYC).", "PBEsol+U search for the lowest filling of the orbitals, 2 runs (22 atoms, spin-polarised, light settings): 12 s (12 k-points) and 15 s (8 k-points) on 4 vCPUs (AMD EPYC).", "PBEsol+U relaxation (22 atoms, 36 k-points, spin-polarised, 7 steps): 16 s on 16 vCPUs (AMD EPYC).", "PBEsol+U single point with band energies, 3 runs (22 atoms, 144 k-points, spin-polarised): from 12 s (bands at 38 k-points) to 37 s (bands at 146 k-points) on 16 vCPUs (AMD EPYC), summing to 66 s.", "PBEsol+U DFPT permittivity and Born charges with their ground state (22 atoms, 60 k-points, further k-points of its own for the field's response, spin-polarised): 62 s on 16 vCPUs (AMD EPYC).", "phono3py and FourPhonon, phonon Boltzmann transport with three-phonon scattering and randomly sampled four-phonon processes, after a fit of force constants to given forces (11 atoms, 810 three-phonon q-points): 5.7 min on 16 vCPUs (AMD EPYC).", "Together these used 13 vCPU-hours."]}}